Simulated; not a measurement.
{"formula": "Ir2P", "space_group": "Fm-3m", "property": "core-level shift in X-ray photoemission", "of": {"line": "P 2p", "reference": "CoP, in space group 62"}, "method": {"name": "r²SCAN without spin–orbit coupling, with a core electron lifted to the Fermi level on one atom in a supercell of 24 atoms, and the valence electrons relaxed (ΔSCF). Our own script subtracts the reference crystal's result", "program": "VASP 6.6.1", "known_error": "In our tests on 43 lines of metals it missed the measured shifts by 0.3 eV on average, and Pd's and Pt's in intermetallics were about 0.6 too high."}, "notes": ["A positive shift is a higher binding energy than the reference's. The initial-state part is from the level's depth in the ground state, and the screening part is positive where the hole is screened less well than in the reference. Satellites, vibrations and surfaces are left out.", "The level's depth is from the crystal's own cell, and the screening part from two runs of the supercell with the same settings, with the hole and without. There the hole's atom is a species of its own, and the others may have softer PAW files.", "The reference was calculated at its measured structure."], "structure": {"cell": {"a": 5.548}, "sites": [["Ir", "8c", 0.25, 0.25, 0.25], ["P", "4a", 0, 0, 0]], "relaxed_in": "r²SCAN", "starting_structure": "a measured one from the Crystallography Open Database"}, "values": {"binding_energy_from_the_fermi_level_eV": 130.64, "binding_energy_shift_eV": 1.14, "initial_state_part_eV": 0.59, "screening_part_eV": 0.55, "counted_from": "the Fermi level", "reference_counted_from": "the Fermi level"}, "ground_state": {"method": "r²SCAN", "program": "our DFT code", "energy_above_hull_meV_per_atom": 0, "magnetic_order": "none"}, "run_times": {"this_property": ["VASP, r²SCAN ground state with its core levels, 2 runs: 47 s (3 atoms, 17×17×17 k-mesh) and 2.0 min (8 atoms, 924 k-points) on 16 vCPUs (AMD EPYC).", "VASP, r²SCAN ΔSCF core-level binding energy from a ground state and a core-hole run, 2 runs: 77 s (24 atoms, 4×4×4 k-mesh) and 20 min (64 atoms, 3×3×3 k-mesh) on 16 vCPUs (Intel Xeon).", "Together these used 6.4 vCPU-hours.", "Its runs, timed or not, include those on its reference."]}}